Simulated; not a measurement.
{"formula": "CuTaN2", "space_group": "R-3m", "property": "Bader charges", "method": {"name": "r²SCAN, with Bader's analysis of the density", "program": "our DFT code", "known_error": "In our tests on over 100 crystals, our DFT code's and VASP's mean charges of an element differed by 0.01 e in the median, and by about 0.3 e at most, in perchlorates, where our DFT code's match a calculation with all the electrons."}, "notes": ["A Bader charge is not an oxidation state: in a salt it's usually smaller, and in an alloy it also counts how the atoms share the space.", "Our own script averages the atoms' charges, and gives any maximum of the density on a bond between two like atoms of a non-metal or metalloid to those atoms.", "The values leave out spin–orbit coupling."], "structure": {"cell": {"a": 3.139, "c": 17.389}, "sites": [["Cu", "3a", 0, 0, 0], ["Ta", "3b", 0, 0, 0.5], ["N", "6c", 0, 0, 0.1061]], "relaxed_in": "r²SCAN", "starting_structure": "a calculated one from the Materials Project"}, "values": {"mean_charges_e": {"Cu": 0.57, "Ta": 2.66, "N": -1.61}, "mean_basin_volumes_Å3": {"Cu": 14.9, "Ta": 9.8, "N": 12.4}}, "ground_state": {"method": "r²SCAN", "program": "our DFT code", "energy_above_hull_meV_per_atom": 149, "magnetic_order": "none"}, "notes_on_the_results": {"notes": ["The remaining notes are on the crystal's structure and ground state.", "At its size, the gap in r²SCAN is typically 20 to 40% too narrow, by our tests, and can be under half the real one."]}, "run_times": {"this_property": ["Our DFT code, r²SCAN single point with Bader charges (4 atoms, 864 k-points): 4 s on 4 vCPUs (AMD EPYC)."]}}